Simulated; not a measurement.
{"material": "amorphous Ba₄₀B₃₄Si₂₆ oxide", "nominal_atomic_percent": {"B": 13.99, "Ba": 16.46, "O": 58.85, "Si": 10.7}, "how_its_cells_were_made": "The learned potential PET-MAD-S 1.6 cooled 6 melts of about 100 atoms (starting temperature 4100 to 4500 K) at 110 to 120 K/ps, with its pressure corrected to DFT's, to 45% of their starting temperature, and then to 300 K in a few ps. VASP, in r²SCAN+rVV10 without spin, then relaxed each glass's atoms and volume at 0 K. Springs kept the hot anions from pairing. So fast a quench leaves more disorder than a real glass has, and the composition may really crystallise or unmix.", "caution": "Some of these results are doubtful; see the notes after them.", "cell": "Number 2 of 6. One cell's values scatter about the glass's.", "atoms_in_the_cell": {"B": 14, "Ba": 16, "O": 59, "Si": 11}, "structure": {"method": "A learned potential's quench, last relaxed in r²SCAN+rVV10 by our DFT code.", "cubic_cell_side_angstrom": 11.494, "positions_angstrom": {"B": [[4.35, 10.91, 7.93], [5.51, 0.62, 0.81], [9.74, 2.93, 10.59], [6.87, 8.9, 11.04], [4.61, 8.95, 5.04], [6.87, 2.91, 6.32], [10.59, 0.94, 9.68], [8.59, 1.39, 5.95], [9.13, 5.98, 2.16], [2.76, 2.27, 3.61], [2.6, 7.2, 7.02], [3.72, 5.16, 1.56], [11.11, 5.03, 10.0], [10.31, 4.96, 3.95]], "Ba": [[6.42, 3.91, 0.79], [7.66, 11.14, 8.47], [5.97, 7.5, 8.07], [2.39, 10.92, 2.66], [0.51, 3.57, 1.4], [9.87, 4.01, 7.49], [6.16, 7.75, 2.42], [8.54, 6.68, 10.32], [2.94, 5.34, 9.87], [3.43, 2.36, 6.67], [8.77, 11.27, 0.61], [4.05, 9.52, 11.11], [6.15, 0.4, 3.85], [4.71, 5.28, 4.94], [11.49, 7.84, 5.05], [0.31, 8.69, 9.69]], "O": [[1.04, 4.06, 6.57], [5.43, 0.59, 10.82], [6.72, 9.67, 0.67], [5.01, 2.95, 9.61], [10.96, 6.12, 9.21], [5.8, 2.9, 5.55], [7.8, 9.18, 10.08], [2.45, 5.83, 1.78], [9.67, 5.28, 5.09], [4.9, 7.87, 5.63], [4.77, 5.43, 2.38], [1.68, 10.91, 8.87], [2.14, 2.06, 2.46], [6.69, 4.91, 9.7], [10.29, 8.41, 0.26], [3.53, 1.41, 4.29], [7.69, 0.44, 6.03], [8.95, 0.23, 3.14], [0.77, 7.83, 2.11], [1.67, 10.93, 11.46], [7.11, 5.87, 4.25], [9.69, 4.81, 2.73], [9.86, 4.28, 10.18], [4.23, 9.96, 4.4], [9.54, 9.9, 5.12], [6.06, 7.78, 10.88], [0.2, 2.4, 4.72], [8.21, 2.72, 5.83], [3.81, 4.32, 0.52], [9.81, 7.13, 2.58], [6.55, 1.33, 1.3], [8.83, 7.59, 5.31], [4.57, 11.44, 1.48], [7.09, 9.38, 4.24], [2.49, 3.56, 4.35], [8.15, 5.96, 1.28], [9.97, 1.19, 6.24], [2.96, 1.39, 10.05], [1.06, 0.63, 6.55], [3.34, 10.98, 6.97], [10.53, 9.63, 2.65], [10.2, 11.17, 9.62], [4.77, 4.77, 7.76], [7.84, 5.7, 6.91], [4.9, 9.87, 8.5], [0.2, 4.83, 4.01], [6.87, 3.04, 7.73], [9.67, 2.02, 9.49], [2.25, 6.78, 5.88], [11.39, 11.38, 4.3], [4.82, 0.73, 8.3], [0.37, 1.39, 10.02], [2.95, 7.48, 8.2], [2.1, 7.55, 11.25], [3.37, 8.38, 1.92], [7.59, 9.18, 6.94], [0.7, 4.53, 10.57], [1.02, 9.42, 6.81], [9.67, 2.52, 0.34]], "Si": [[9.95, 10.7, 3.78], [1.65, 0.4, 10.21], [11.38, 1.0, 5.48], [4.56, 1.42, 9.77], [5.9, 4.03, 8.64], [2.22, 7.41, 1.37], [10.71, 8.25, 1.77], [1.73, 10.76, 7.24], [8.1, 9.09, 5.43], [1.01, 3.79, 5.02], [8.18, 6.09, 5.4]]}}, "density": {"method": "The volume that VASP's r²SCAN+rVV10 gave after the learned potential's quench.", "known_error": "It was 4% from the measured density (root mean square) in 45 oxide glasses and dense films.", "g_per_cm3": 3.94}, "thermal_conductivity": {"method": "Calculated by the harmonic theory of Allen and Feldman, in r²SCAN+rVV10 without spin, by our plane-wave PAW DFT code. That relaxed the cell's atoms again at its volume, to 0.003 eV/Å, and found its force constants by perturbation theory, at 500 eV and Γ. They were interpolated to 4×4×4 wavevectors, with the long-ranged forces of the Born charges. A mode's diffusivity sums its couplings to the others by the heat flux, and we gave that sum's delta function a Gaussian's standard deviation of 1.2 meV, which is four spacings of the lower half of the modes. The modes have Bose–Einstein statistics, and the structure is frozen at every temperature. Anharmonicity, the long free paths of sound waves, any electrons' heat and a film's interfaces are left out.", "known_error": "It usually reads low, and it failed its check on films. For about 55 bulk oxide glasses at room temperature, it gave a median 0.8 of the measured value, and 0.65 to 1.1 for eight in ten. About a quarter of those were measured as diffusivities, which we multiplied by our own heat capacities. For 19 oxide and nitride films the median was 0.8 too, but that range was 0.5 to 1.6, and it predicted the changes between one laboratory's films no better than assuming none. In–Zn and In–Ga–Zn oxides read 0.45 to 0.75, and no oxide of Hf or Zr could be checked. Other temperatures are nearly unchecked, and the cold values can be much lower still, as Si₃N₄'s was at 100 K.", "cautions": ["Some of these results are doubtful; see the notes after them."], "at_300_k_w_per_m_k": 0.419, "along_x_y_and_z_at_300_k_w_per_m_k": [0.446, 0.43, 0.382], "by_temperature_w_per_m_k": {"100 K": 0.294, "150 K": 0.348, "200 K": 0.381, "250 K": 0.403, "300 K": 0.419, "400 K": 0.442, "500 K": 0.457, "600 K": 0.467}, "notes_on_the_results": {"cautions": ["In this cell, some interpolated modes away from Γ are imaginary, and are left out."]}}, "dielectric_response": {"method": "Perturbation theory in r²SCAN+rVV10 by our DFT code, on a shifted 2×2×2 mesh, with the ions' part from the harmonic modes at Γ. One soft mode can dominate that part in a cell.", "known_error": "These weren't themselves checked against measurements. In 356 oxide cells both constants were a median 2% above those of a method in VASP, whose static constant erred by about 25% against measured oxides. That one was 1.6 to 1.8 times too high for five of nine films with much La or Zr, and only 0.4 to 0.6 of the four highest measured constants, those of Nb₂O₅, SrTa₂O₆, LaLuO₃ and a bismuth borate.", "electronic_dielectric_constant": 2.74, "static_dielectric_constant": 9.47, "mean_born_charges_e": {"B": 1.98, "Ba": 2.63, "O": -1.77, "Si": 3.13}}, "notes_on_the_results": {"caution": ["In this cell, as last relaxed in r²SCAN+rVV10 by our DFT code, boron has only two neighbours within 2 Å at 2 of 14 sites. The learned potential's fast quench often leaves such atoms, which a real glass needn't have. In r²SCAN+rVV10, cells with them typically have a harmonic mode at 1,800 to 2,100 cm⁻¹, which cells without them lack."]}, "run_times": ["r²SCAN+rVV10 relaxation, perturbation theory with a field and Allen–Feldman sums in our DFT code (100 atoms): 647 s on 16 vCPUs (AMD EPYC)."]}